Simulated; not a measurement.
{"subject": "Segregation of Ru in place of Al to the coincidence interface of Al3Sc(111) with Ru(0001)", "series": ["Guests in place of Al at the coincidence interface of Al3Sc(111) with Ru(0001), in which the guest changes", "Ru in place of Al at the interfaces of Al3Sc (L12), in which the other material or the faces that meet changes"], "method": "Plane-wave PAW r²SCAN, at a cutoff of 450 eV, with no spin–orbit coupling, zero-point energy or entropy. The periodic cell has 124 sites and one guest for every 0.87 nm² of the interface, 10.0 Å from its images. Its size is fixed, and its second interface, whose atoms are held, is 14.1 Å away across the Al3Sc. The learned potential PET-MAD proposed forms at the interface from 48 starts. r²SCAN relaxed 6 of those forms, mostly the likeliest to be lowest. The perfect crystal, in a cell of 108 sites, was searched likewise. Throughout, the perfect crystal included, the guest replaces one Al atom. It may prefer another sort of site, which isn't compared here. A guest beside a vacancy wasn't tried, and a large one may lie lower there. Nor was it tried on the sites of the Ru or inside that, where it may lie lower. Relaxations ran to 0.015 eV/Å, looser than the program's default, on 4 k-points with a Gaussian smearing of 0.25 eV. Each energy is a single point on 27 k-points, at a smearing of 0.15 eV, with a search for lower electronic states, extrapolated to no smearing. In those the program solves a few k-points and interpolates to the rest, which isn't its default, and the search's trials take a coarser mesh. The other cells' meshes are about as dense. The other methods are such single points on r²SCAN's lowest structures, scaled to their own volume of Al3Sc: PBEsol (360 eV, lengths × 0.9961) and RPBE (360 eV, lengths × 1.0128). Neighbours are an element's atoms up to 1.25 times as far as its nearest. A Bader charge is left out where the program warned that the basins are ill-defined. A segregation energy is a form's energy less that of the guest's lowest form in the perfect crystal, so a negative one means that the interface binds it. Whether the guest would dissolve or precipitate isn't tested.", "known_errors": "In our tests on 6 cases at interfaces, twice the area moved the lowest segregation energy by 0.04 eV on average (8% of the mean size, and at most 0.11 eV), and the change in the work of separation by 0.07 eV on average (8% of the mean size, and at most 0.18 eV). Harder searches on other potentials found a form over 0.05 eV lower, in the bulk or at the interface, in none of 20 random cases, and on the faces in 4 of 20. None of those tests had a compound wire or SiO2. ", "lab_check": "Too few measurements could be compared to pass or fail our segregation energies at interfaces. Against the only one, a loosely measured enthalpy at Al's interface with Al₂O₃, r²SCAN bound the guest too weakly, by 57% of the measured size.", "clean_interface": {"method": "r²SCAN", "surface_cells_of_wire_and_partner": [3, 13], "angle_between_their_shortest_lattice_vectors_deg": 16.1, "wire_strain_percent": 0, "partner_principal_strains_percent": [2.7, 2.7], "wire_thickness_A": 14.1, "partner_thickness_A": 8.5, "wire_atoms_in_a_full_layer": 12, "wire_atoms_added_at_the_interface": 0, "wires_outer_layers": [{"atoms": 12, "spacing_from_the_partners_first_layer_A": 2.17}], "pairs_across_the_interface": {"Al-Ru": {"shortest_A": 2.42, "within_3.2_A": {"pairs_per_nm2": 31.1, "mean_A": 2.71}}, "Sc-Ru": {"shortest_A": 2.45, "within_3.79_A": {"pairs_per_nm2": 15.0, "mean_A": 3.11}}}, "work_of_separation_J_m2": 3.97, "work_of_parting_one_layer_within_the_wire_J_m2": 2.54, "found_by": "learned potentials' searches over translations and the number of the wire's formula units, with the lowest forms relaxed in r²SCAN. The orientation and termination were chosen, and the interface was kept sharp."}, "in_the_perfect_crystal": [{"form": "in place of Al", "r²SCAN": {"site_without_the_guest": {"neighbours": "4 Sc at a mean 2.89 Å and 8 Al at a mean 2.89 Å", "Voronoi_volume_A3": 17.1}, "guest_to_neighbours_A": {"Al": [2.76, 2.76, 2.76, 2.76, 2.76, 2.76, 2.76, 2.76], "Sc": [2.93, 2.93, 2.93, 2.93]}, "guest_Voronoi_volume_A3": 15.7, "largest_move_of_the_host_A": 0.13, "guest_Bader_charge_e": -2.48}}], "at_the_interface": [{"form": "in place of Al, 3.5 Å from the plane", "such_places_per_nm2": 3.46, "r²SCAN": {"site_without_the_guest": {"neighbours": "4 Sc at a mean 2.86 Å and 8 Al at a mean 2.92 Å", "Voronoi_volume_A3": 17.1}, "guest_to_neighbours_A": {"Al": [2.71, 2.74, 2.77, 2.82, 2.84, 2.84, 2.84, 2.85], "Sc": [2.79, 2.89, 2.89, 2.97]}, "guest_Voronoi_volume_A3": 16.0, "largest_move_of_the_host_A": 0.15, "guest_Bader_charge_e": -2.35, "segregation_energy_eV": 0.05}}, {"form": "in place of Al, 3.5 Å from the plane", "such_places_per_nm2": 3.46, "r²SCAN": {"site_without_the_guest": {"neighbours": "8 Al at a mean 2.91 Å and 4 Sc at a mean 2.89 Å", "Voronoi_volume_A3": 17.3}, "guest_to_neighbours_A": {"Al": [2.68, 2.73, 2.74, 2.76, 2.78, 2.79, 2.81, 2.82], "Sc": [2.89, 2.91, 2.97, 3.01]}, "guest_Voronoi_volume_A3": 15.8, "largest_move_of_the_host_A": 0.23, "guest_Bader_charge_e": -2.53, "segregation_energy_eV": 0.16}}, {"form": "in place of Al, 3.5 Å from the plane (the roomiest site)", "such_places_per_nm2": 3.46, "r²SCAN": {"site_without_the_guest": {"neighbours": "8 Al at a mean 2.92 Å and 4 Sc at a mean 2.90 Å", "Voronoi_volume_A3": 17.5}, "guest_to_neighbours_A": {"Al": [2.72, 2.75, 2.75, 2.77, 2.78, 2.8, 2.81, 2.83], "Sc": [2.83, 2.94, 2.98, 3.02]}, "guest_Voronoi_volume_A3": 16.0, "largest_move_of_the_host_A": 0.18, "guest_Bader_charge_e": -2.42, "segregation_energy_eV": 0.22}}, {"form": "in place of Al, 1.1 Å from the plane", "such_places_per_nm2": 3.46, "r²SCAN": {"site_without_the_guest": {"neighbours": "3 Ru at a mean 2.71 Å, 6 Al at a mean 2.90 Å and 3 Sc at a mean 2.96 Å", "Voronoi_volume_A3": 16.5}, "guest_to_neighbours_A": {"Ru": [2.51, 3.0, 3.13], "Al": [2.56, 2.66, 2.69, 2.7, 2.84, 2.87], "Sc": [2.84, 2.91, 2.93]}, "guest_Voronoi_volume_A3": 15.3, "largest_move_of_the_host_A": 0.36, "segregation_energy_eV": 0.49}}, {"form": "in place of Al, 1.0 Å from the plane", "such_places_per_nm2": 3.46, "r²SCAN": {"site_without_the_guest": {"neighbours": "3 Ru at a mean 2.69 Å, 6 Al at a mean 2.95 Å and 3 Sc at a mean 2.89 Å", "Voronoi_volume_A3": 16.4}, "guest_off_that_site_A": 0.32, "guest_to_neighbours_A": {"Ru": [2.55, 3.04], "Al": [2.59, 2.69, 2.72, 2.74, 2.81, 2.87], "Sc": [2.74, 2.89, 2.92]}, "guest_Voronoi_volume_A3": 15.4, "largest_move_of_the_host_A": 0.38, "guest_Bader_charge_e": -2.21, "segregation_energy_eV": 0.54}}, {"form": "in place of Al, 1.0 Å from the plane (the tightest site)", "such_places_per_nm2": 3.46, "r²SCAN": {"site_without_the_guest": {"neighbours": "3 Ru at a mean 2.74 Å, 6 Al at a mean 2.92 Å and 3 Sc at a mean 2.93 Å", "Voronoi_volume_A3": 16.2}, "guest_to_neighbours_A": {"Al": [2.54, 2.55, 2.68, 2.74, 3.01, 3.08], "Ru": [2.67, 2.72, 3.29, 3.34], "Sc": [2.81, 2.87, 2.88]}, "guest_Voronoi_volume_A3": 15.3, "largest_move_of_the_host_A": 0.19, "guest_Bader_charge_e": -2.22, "segregation_energy_eV": 0.63}}], "lowest_form": {"segregation_energy_eV": {"r²SCAN": 0.05, "PBEsol": 0.07, "RPBE": 0.1}, "agreement": "In PBEsol and RPBE the guest prefers the bulk. In r²SCAN the value is within 0.05 eV of zero. They span 0.05 eV, or 50% of the largest."}, "cohesion": {"method": "The cell is parted between its two materials by 13 Å of vacuum, with a dipole correction, and relaxed. The change in the work of separation is the guest's energy on the faces less that in its lowest form at the interface (Rice and Wang's measure), so a positive one strengthens it and a negative one embrittles it. This is ideal brittle parting, with no plasticity, and it matters only as far as the guest gathers there. r²SCAN relaxed 2 of the potential's forms on the faces. The two materials stay joined at the cell's second interface.", "lab_check": "This sort missed its lab check, of the sign of a guest's effect on adhesion. With the guest in the lowest form that counted on either face, r²SCAN (in some cases r²SCAN+rVV10) had the right sign in 12 of 13 cases where it lowers a measured adhesion, and in 6 of 11 where it raises one (3 of 11 before we found values on oxides' faces unsound, and stopped counting them). With the guest kept on the wire's face those were 9 of 13 and 9 of 11. Most of the measurements are loose, and a bare face can be far more reactive than a real one.", "doubts": ["Some of these results are doubtful; see the notes after them."], "with_the_guest_on_the_face_of_the_wire": {"form": "in place of Al, 2.5 Å beneath the outermost plane of the face of Al3Sc", "r²SCAN": {"site_without_the_guest": {"neighbours": "8 Al at a mean 2.92 Å and 4 Sc at a mean 2.88 Å", "Voronoi_volume_A3": 17.3}, "guest_to_neighbours_A": {"Al": [2.78, 2.78, 2.78, 2.78, 2.79, 2.79, 2.84, 2.85], "Sc": [2.8, 2.91, 2.91, 2.95]}, "guest_Voronoi_volume_A3": 16.0, "largest_move_of_the_host_A": 0.17, "guest_Bader_charge_e": -2.27, "change_in_work_function_eV": -0.06, "segregation_energy_eV": 0.43}, "change_in_work_of_separation_eV_per_guest": {"r²SCAN": 0.38, "PBEsol": 0.36, "RPBE": 0.39}, "at_this_coverage": {"r²SCAN": {"J_m2": 0.07, "percent_of_the_clean_work": 1.8}}, "agreement": "The methods agree on the sign. In r²SCAN, PBEsol and RPBE it raises the work of this parting, which may not be the easiest. They span 0.03 eV, or 8% of the largest."}, "with_the_guest_on_the_face_of_the_other_material": "No form there counted, so there's no value, though that parting may be the easier one.", "notes_on_the_results": {"doubts": ["The clean Al3Sc parts more easily within itself, so this isn't where the joint would break, and its own atoms may also gain by staying on the other face."]}}, "structure": {"about": "The lowest form at the interface, relaxed in r²SCAN, in Å, from the guest outwards. The interface is normal to z.", "cell": [[8.669, 5.005, 0.0], [-8.669, 5.005, 0.0], [0.0, 0.0, 22.54]], "atoms": "Ru 0.00 0.00 0.00; Al 1.39 0.60 2.25; Al 1.38 -2.37 -0.05; Al 2.77 0.00 -0.06; Sc -1.46 0.82 2.23; Al -1.42 2.43 -0.10; Al 0.04 -1.62 2.33; Al -2.84 0.03 -0.10; Al -0.04 1.61 -2.34; Al -1.42 -0.78 -2.34; Sc -1.50 -2.47 -0.07; Sc 1.41 2.52 -0.08; Sc 1.44 -0.83 -2.46; Al -0.03 -3.32 -2.45; Al 2.86 1.69 -2.45; Al -0.04 3.39 2.41; Al -2.93 1.70 -2.46; Al -3.19 -1.51 2.35; Al 3.10 -1.81 2.38; Ru -0.34 -0.28 4.47; Al -1.42 -3.85 2.40; Al 2.60 3.21 2.39; Sc 1.44 -4.16 2.22; Sc 4.32 0.84 2.26; Al -2.68 3.46 2.32; Al 4.27 2.52 -0.08; Al -0.06 -4.97 -0.08; Sc 4.34 -2.48 -0.09; Al 2.86 -3.32 -2.44; Al 4.30 -0.81 -2.44; Al -2.91 -3.30 -2.45; Al 1.40 4.17 -2.45; Al -4.35 0.86 2.39; Sc -4.37 -0.81 -2.44; Al 1.41 0.86 -4.79; Ru 1.68 1.66 4.49; Al -0.03 -1.66 -4.80; Sc -1.47 0.85 -4.80; Ru 2.23 -0.98 4.48; Ru -1.07 2.39 4.48; Ru 0.26 -3.03 4.47; Ru -3.02 0.43 4.48; Ru -2.35 -2.29 4.51; Al 5.77 0.04 -0.08; Al -5.79 0.00 -0.08; Al -2.91 -1.65 -4.79; Al 2.87 -1.66 -4.81; Al -0.03 3.35 -4.81; Ru 1.03 4.30 4.49; Ru 4.30 0.85 4.70; Sc 4.31 0.86 -4.82; Al -1.47 -4.15 -4.81; Sc 1.41 -4.16 -4.83; Al -4.36 0.85 -4.82; Ru 0.09 1.25 6.56; Ru 0.72 -1.49 6.58; Ru -4.92 -1.45 4.49; Ru -1.91 -0.70 6.57; Ru 4.90 -1.83 4.51; Al -0.03 0.04 -7.17; Ru 2.71 0.47 6.63; Ru -2.60 2.01 6.57; Ru -5.71 1.29 4.49; Ru -1.24 -3.44 6.59; Ru 2.12 3.18 6.59; Sc 7.19 -0.82 -2.43; Al 5.74 -1.66 -4.80; Ru -0.55 3.92 6.58; Ru 3.37 -2.21 6.59; Al -5.81 -1.65 -4.81; Al -2.90 0.01 -7.17; Al 2.88 0.03 -7.18; Al -1.49 2.51 -7.17; Sc -1.46 -2.50 -7.18; Sc 1.42 2.54 -7.18; Al 1.42 -2.49 -7.21; Ru 1.41 -4.15 6.59; Ru -4.60 0.12 6.59; Ru -3.90 -2.59 6.63; Ru 6.92 -0.03 4.48; Ru 5.43 -0.34 6.63; Ru -0.39 -0.32 8.62; Sc 4.28 -2.49 -7.19; Al 4.31 2.50 -7.17; Al -0.03 -4.98 -7.20; Ru 1.64 1.64 8.66; Ru -1.00 2.38 8.62; Ru 2.25 -1.09 8.67; Ru -3.04 0.50 8.62; Al 5.73 0.02 -7.18; Ru 0.29 -3.03 8.67; Ru -2.35 -2.24 8.66; Al -5.82 0.01 -7.21; Sc 1.48 -0.71 -9.50; Al -1.31 -0.81 -9.55; Ru 4.30 0.85 8.66; Al -0.12 1.83 -9.55; Ru 1.00 4.32 8.67; Ru -5.02 -1.40 8.67; Al -3.00 1.54 -9.55; Ru 4.95 -1.84 8.67; Al 0.05 -3.25 -9.69; Al 2.85 1.77 -9.69; Ru -5.72 1.26 8.67; Sc -4.31 -0.93 -9.50; Al 4.24 -0.87 -9.69; Al -2.84 -3.35 -9.69; Al 1.31 4.22 -9.69; Ru 0.13 1.14 10.68; Ru -2.03 -0.69 10.68; Ru 0.59 -1.50 10.78; Ru 2.76 0.44 10.74; Ru 7.02 0.04 8.67; Ru -2.53 2.10 10.68; Ru -1.30 -3.43 10.74; Ru 2.15 3.14 10.74; Al -5.79 1.58 -9.69; Ru -0.47 3.81 10.78; Ru 3.40 -2.16 10.74; Ru 1.41 -4.15 10.81; Ru -4.54 0.24 10.78; Ru -3.95 -2.61 10.74; Sc 7.07 -0.81 -9.50; Ru 5.43 -0.28 10.74"}, "run_times": ["relaxations with the learned potential PET-MAD, which propose the guest's sites, 3 runs (108 to 124 atoms): 63 to 152 s each on 16 vCPUs (AMD EPYC, Intel Xeon).", "r²SCAN relaxation, 14 runs (108 to 124 atoms): 72 to 716 s each on 8 vCPUs (AMD EPYC, Intel Xeon).", "r²SCAN single point, with a search for lower electronic states, in the DFT code, 2 runs (108 atoms): 221 to 447 s each on 8 vCPUs (AMD EPYC).", "PBEsol stresses of the perfect crystal, for its lattice, in the DFT code (4 atoms): 5 s on 16 vCPUs (AMD EPYC).", "PBEsol single point, with a search for lower electronic states, in the DFT code, 2 runs (108 atoms): 75 to 125 s each on 8 vCPUs (AMD EPYC).", "RPBE stresses of the perfect crystal, for its lattice, in the DFT code (4 atoms): 5 s on 16 vCPUs (AMD EPYC).", "RPBE single point, with a search for lower electronic states, in the DFT code, 2 runs (108 atoms): 100 to 113 s each on 8 vCPUs (AMD EPYC).", "r²SCAN single point, with a search for lower electronic states, in the DFT code, 8 runs (124 atoms): 372 to 1,830 s each on 16 vCPUs (AMD EPYC, Intel Xeon, Intel Xeon 6975P-C).", "PBEsol single point, with a search for lower electronic states, in the DFT code, 2 runs (124 atoms): 132 to 480 s each on 16 vCPUs (AMD EPYC, Intel Xeon).", "RPBE single point, with a search for lower electronic states, in the DFT code, 2 runs (124 atoms): 211 to 222 s each on 16 vCPUs (AMD EPYC, Intel Xeon).", "r²SCAN single point, with a search for lower electronic states, in the DFT code (124 atoms): 45 s on one H200.", "PBEsol single point, with a search for lower electronic states, in the DFT code (124 atoms): 21 s on one H100.", "PBEsol single point, with a search for lower electronic states, in the DFT code (124 atoms): 22 s on one H200.", "RPBE single point, with a search for lower electronic states, in the DFT code (124 atoms): 22 s on one H100.", "RPBE single point, with a search for lower electronic states, in the DFT code (124 atoms): 21 s on one H200."]}